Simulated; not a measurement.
{"material": "NiAl on GaN(000-1)", "family": "contacts to nitride semiconductors", "design": {"semiconductor": "GaN", "face": "(000-1)", "contact": "NiAl"}, "name": "NiAl on GaN(000-1)", "semiconductor": "GaN", "semiconductor_face": "(000-1)", "contact": "NiAl", "contact_structure": "CsCl type", "contact_space_group": "Pm-3m", "spin": "none, so any magnetic order is left out", "terminating_element": null, "segregated_element": null, "method": "Periodic cells of alternating semiconductor and contact, each with two interfaces and its own orientation of the contact, which takes the strain. The learned potential PET-MAD chose each cell's endings and arrangement. Our DFT code then relaxed all but the semiconductor's middle in r²SCAN (PAW, 480 eV). A barrier joins r²SCAN's Fermi level to the bulk's HSE06 band edges through the electrostatic potential in that middle, with spin–orbit coupling in the valence edge. It is the named face's, and the interface energy is the mean of that face's and the opposite one's. The interface energy is against the bulk semiconductor and the strained contact, whose strain energy is the learned potential's, at the chemical potentials given, which are in the middle of any range that is left free, and against the pure element for any added atoms. That with no reservoir has each cell at the potentials that favour it least, of those that the two crystals allow. A relaxation has settled once its forces are under 0.12 eV/Å and the next step promises under 0.03 eV, or once they are under 0.35 eV/Å and two steps have gained under 0.03 eV.", "check_against_measurements": {"summary": "This method failed its comparison with measurements on such contacts. Against published electron barriers of 13 contacts on GaN and AlN, it was 1.16 eV off (root mean square), though studies of n-type and p-type layers differ by more than that among themselves. Within one study, the difference between two contacts was 1.00 eV off, which is worse than the 0.42 eV of predicting none. AlGaN₂, BN, most compounds and interface energies are unchecked. That comparison came before the search was made to favour stoichiometric faces, and a rerun of most of its cases was still worse than predicting none. The calculated gaps of GaN and AlN are 3.15 and 5.61 eV, against a measured 3.43 (Liu et al., MRS Proceedings) and 6.02 (Physical Review B 82, 075208, 2010). So these values are this method's, and aren't known to be a real contact's.", "properties": {}}, "notes": ["on this polar face the barrier is rough, as the potential's slope in the semiconductor's middle is followed in a straight line to the face", "every interface is clean and at 0 K; the search lets the outer 3 to 4 Å of each crystal mix, which for a reactive metal can take up most or all of the contact, as that may be only 11 Å thick", "the search is short and can miss the lowest arrangement, and the barriers have no image lowering or band bending", "the k-mesh is shifted to leave out the zone's centre, so states at a band's very edge aren't sampled; a negative barrier means that the Fermi level lies in the band, and its size is rough", "VASP supplied the band edges' small steps from the k-mesh to the true extrema, and the spin–orbit shift", "in choosing the cells, any more or less N than a stoichiometric face has was priced at whichever end of the semiconductor's range of chemical potentials favours it least", "the search could add or remove outer atoms, so the element that meets the contact needn't be the one that usually ends this face"], "caution": "Some of these results are doubtful; see the notes after them.", "electron_barrier_eV": 0.38, "hole_barrier_eV": 2.77, "hse06_band_gap_eV": 3.15, "interface_energy_J_per_m2": 0.22, "interface_energy_with_no_reservoir_J_per_m2": 1.35, "values_are": "means over the cells", "cells_without_a_result": 0, "barrier_standard_error_eV": 0.19, "barrier_standard_error_is": "from the 0.27 eV by which such a contact's cells usually scatter", "chemical_potentials_against_the_elements_eV": {"Ga": -0.65, "N": -0.65, "Ni": -0.68, "Al": -0.68}, "cells": [{"contact_face": "(100)", "contact_strains_percent": [-2.6, -3.6], "area_angstrom2": 61.6, "formula": "Al38Ga56N63Ni32", "electron_barrier_eV": 0.38, "hole_barrier_eV": 2.77, "interface_energy_J_per_m2": 0.23, "rough_electron_barrier_at_the_opposite_face_eV": 0.89, "k_mesh": [6, 2, 1], "largest_force_eV_per_angstrom": 0.084, "relaxation_settled": true, "thickest_mixed_layer_angstrom": 0.0, "contact_atoms": 70, "contact_atoms_over_3.6_angstrom_from_the_semiconductors": 48, "structure_from_the_learned_potential": {"lattice_angstrom": [[4.783, 2.761, 0.0], [-7.971, 8.284, 0.0], [-3.566, 3.962, 35.603]], "species": ["Al", "Al", "Al", "Al", "Al", "Al", "Al", "Al", "Ni", "Ni", "Ni", "Ni", "Ni", "Ni", "Ni", "Ni", "Al", "Al", "Al", "Al", "Al", "Al", "N", "N", "N", "N", "N", "N", "Al", "N", "N", "Ga", "Ga", "Ga", "Ga", "Ga", "Ga", "Ga", "N", "N", "N", "N", "N", "N", "Ga", "Ga", "Ga", "Ga", "Ga", "Ga", "Ga", "N", "N", "N", "N", "N", "N", "N", "Ga", "Ga", "Ga", "Ga", "Ga", "Ga", "Ga", "N", "N", "N", "N", "N", "N", "N", "Ga", "Ga", "Ga", "Ga", "Ga", "Ga", "Ga", "N", "N", "N", "N", "N", "N", "N", "Ga", "Ga", "Ga", "Ga", "Ga", "Ga", "Ga", "N", "N", "N", "N", "N", "N", "N", "Ga", "Ga", "Ga", "Ga", "Ga", "Ga", "Ga", "N", "N", "N", "N", "N", "N", "N", "Ga", "Ga", "Ga", "Ga", "Ga", "Ga", "Ga", "N", "N", "N", "N", "N", "N", "N", "Ga", "Ga", "Ga", "Ga", "Ga", "Ga", "Ga", "N", "N", "N", "N", "N", "N", "N", "Al", "Al", "Al", "Al", "Al", "Al", "Al", "Ni", "Ni", "Ni", "Ni", "Ni", "Ni", "Ni", "Ni", "Al", "Al", "Al", "Al", "Al", "Al", "Al", "Al", "Ni", "Ni", "Ni", "Ni", "Ni", "Ni", "Ni", "Ni", "Al", "Al", "Al", "Al", "Al", "Al", "Al", "Al", "Ni", "Ni", "Ni", "Ni", "Ni", "Ni", "Ni", "Ni"], "cartesian_positions_angstrom": [[-2.867, 5.233, -14.094], [-4.234, 7.652, -14.107], [-1.837, 9.014, -14.113], [-0.061, 0.37, -14.053], [-1.472, 2.805, -14.003], [-0.426, 6.627, -14.031], [2.37, 1.786, -13.981], [0.974, 4.216, -13.908], [-1.004, 4.741, -12.699], [-2.355, 7.13, -12.72], [-6.124, 8.125, -12.712], [0.43, 2.25, -12.687], [-3.664, 9.471, -12.596], [-4.75, 5.813, -12.629], [-3.333, 3.45, -12.49], [2.932, 3.648, -12.474], [-1.534, 2.791, -10.743], [0.031, 0.051, -10.723], [-3.13, 5.514, -10.715], [-4.776, 8.258, -10.638], [-1.604, 8.3, -10.656], [-0.023, 5.519, -10.583], [3.193, 3.697, -10.14], [-6.364, 9.191, -10.034], [-3.169, 3.669, -10.136], [-3.195, 9.232, -10.114], [0.004, 3.683, -10.019], [-4.76, 6.418, -10.102], [1.581, 2.74, -10.578], [-1.597, 6.459, -10.039], [1.603, 2.757, -7.47], [-0.004, 3.677, -8.055], [-6.374, 9.19, -8.064], [-3.195, 9.214, -8.097], [-3.182, 3.675, -8.099], [-4.774, 6.426, -8.094], [-1.604, 6.449, -8.068], [3.19, 3.685, -8.098], [-4.773, 8.269, -7.475], [0.002, 5.528, -7.47], [-1.6, 8.294, -7.475], [4.773, 2.762, -7.472], [-1.601, 2.754, -7.469], [-3.188, 5.508, -7.471], [-4.777, 8.28, -5.501], [-3.188, 5.519, -5.498], [-1.594, 8.288, -5.501], [-1.596, 2.758, -5.496], [0.003, 5.526, -5.498], [-0.003, 0.0, -5.498], [1.598, 2.76, -5.497], [-6.376, 9.201, -4.885], [-4.782, 6.441, -4.88], [-3.188, 9.206, -4.88], [-3.186, 3.68, -4.878], [-1.594, 6.443, -4.884], [3.187, 3.68, -4.878], [0.0, 3.68, -4.885], [-6.377, 9.204, -2.917], [-4.783, 6.443, -2.917], [-3.188, 9.204, -2.917], [-3.188, 3.682, -2.917], [-1.594, 6.443, -2.917], [3.188, 3.682, -2.917], [0.0, 3.682, -2.917], [-4.783, 8.284, -2.277], [-3.188, 5.522, -2.277], [-1.594, 8.284, -2.277], [-1.594, 2.761, -2.277], [0.0, 5.522, -2.277], [0.0, 0.0, -2.277], [1.594, 2.761, -2.277], [-4.783, 8.284, -0.32], [-3.188, 5.522, -0.32], [-1.594, 8.284, -0.32], [-1.594, 2.761, -0.32], [0.0, 5.522, -0.32], [0.0, 0.0, -0.32], [1.594, 2.761, -0.32], [-6.377, 9.204, 0.32], [-4.783, 6.443, 0.32], [-3.188, 9.204, 0.32], [-3.188, 3.682, 0.32], [-1.594, 6.443, 0.32], [3.188, 3.682, 0.32], [0.0, 3.682, 0.32], [-6.377, 9.204, 2.277], [-4.783, 6.443, 2.277], [-3.188, 9.204, 2.277], [-3.188, 3.682, 2.277], [-1.594, 6.443, 2.277], [3.188, 3.682, 2.277], [0.0, 3.682, 2.277], [-4.783, 8.284, 2.917], [-3.188, 5.522, 2.917], [-1.594, 8.284, 2.917], [-1.594, 2.761, 2.917], [0.0, 5.522, 2.917], [0.0, 0.0, 2.917], [1.594, 2.761, 2.917], [-4.783, 8.292, 4.866], [-3.188, 5.527, 4.856], [-1.597, 8.29, 4.861], [-1.592, 2.759, 4.861], [0.002, 5.523, 4.856], [-0.0, 0.002, 4.864], [1.599, 2.76, 4.866], [-6.383, 9.203, 5.528], [-4.784, 6.449, 5.506], [-3.189, 9.211, 5.528], [-3.187, 3.685, 5.502], [-1.592, 6.446, 5.501], [3.192, 3.682, 5.529], [0.002, 3.681, 5.506], [-1.587, 6.443, 7.432], [-3.187, 3.693, 7.433], [0.006, 3.678, 7.439], [-4.786, 6.456, 7.438], [1.577, 0.914, 7.471], [3.196, 3.68, 7.473], [-3.19, 9.217, 7.473], [-3.191, 5.54, 8.082], [0.01, 5.517, 8.081], [-1.586, 8.276, 8.097], [-1.6, 2.777, 8.1], [1.595, 2.758, 8.109], [-4.788, 8.292, 8.108], [4.772, 2.759, 8.187], [-3.195, 5.577, 10.005], [0.039, 5.499, 10.004], [-1.554, 8.245, 10.022], [-1.612, 2.825, 10.024], [1.604, 2.757, 10.036], [-4.787, 8.304, 10.035], [4.759, 2.753, 10.16], [-3.228, 3.756, 10.699], [-1.555, 6.38, 10.698], [-4.8, 6.477, 10.702], [0.016, 3.66, 10.706], [3.136, 3.758, 10.748], [-3.153, 9.128, 10.745], [1.597, 0.929, 10.751], [-3.504, 4.141, 12.552], [-1.356, 5.945, 12.551], [2.838, 4.21, 12.567], [-2.908, 8.638, 12.564], [-4.977, 6.704, 12.584], [0.125, 3.395, 12.589], [1.587, 0.926, 12.64], [-0.734, 7.667, 14.009], [0.68, 5.189, 14.017], [-1.702, 3.819, 14.014], [-3.142, 6.282, 14.008], [-6.853, 7.339, 14.135], [-0.266, 1.455, 14.143], [2.013, 2.773, 14.154], [-4.572, 8.653, 14.145], [-4.011, 10.573, 15.542], [-1.227, 5.741, 15.517], [-3.616, 4.362, 15.517], [-2.616, 8.152, 15.543], [2.561, 4.712, 15.563], [0.158, 3.344, 15.612], [-5.0, 6.759, 15.593], [1.567, 0.908, 15.66], [-4.487, 8.657, 17.056], [2.072, 2.82, 17.066], [0.657, 5.255, 17.029], [-0.721, 7.623, 17.012], [-6.9, 7.263, 17.045], [-0.342, 1.426, 17.062], [-1.744, 3.87, 17.039], [-3.106, 6.247, 17.026], [-5.001, 6.76, 18.551], [-6.392, 9.169, 18.543], [0.163, 3.339, 18.53], [-1.234, 5.759, 18.546], [-2.609, 8.137, 18.548], [-4.001, 10.552, 18.543], [2.55, 4.726, 18.535], [-3.63, 4.383, 18.551], [-4.488, 8.654, 20.048], [2.075, 2.796, 19.983], [0.652, 5.242, 20.004], [-0.744, 7.645, 20.066], [-6.895, 7.258, 20.035], [-0.324, 1.417, 19.975], [-1.731, 3.87, 20.012], [-3.114, 6.274, 20.074]]}, "structure_relaxed_in_r2scan": {"lattice_angstrom": [[4.783, 2.761, 0.0], [-7.971, 8.284, 0.0], [-3.57, 3.964, 35.682]], "species": ["Al", "Al", "Al", "Al", "Al", "Al", "Al", "Al", "Ni", "Ni", "Ni", "Ni", "Ni", "Ni", "Ni", "Ni", "Al", "Al", "Al", "Al", "Al", "Al", "N", "N", "N", "N", "N", "N", "Al", "N", "N", "Ga", "Ga", "Ga", "Ga", "Ga", "Ga", "Ga", "N", "N", "N", "N", "N", "N", "Ga", "Ga", "Ga", "Ga", "Ga", "Ga", "Ga", "N", "N", "N", "N", "N", "N", "N", "Ga", "Ga", "Ga", "Ga", "Ga", "Ga", "Ga", "N", "N", "N", "N", "N", "N", "N", "Ga", "Ga", "Ga", "Ga", "Ga", "Ga", "Ga", "N", "N", "N", "N", "N", "N", "N", "Ga", "Ga", "Ga", "Ga", "Ga", "Ga", "Ga", "N", "N", "N", "N", "N", "N", "N", "Ga", "Ga", "Ga", "Ga", "Ga", "Ga", "Ga", "N", "N", "N", "N", "N", "N", "N", "Ga", "Ga", "Ga", "Ga", "Ga", "Ga", "Ga", "N", "N", "N", "N", "N", "N", "N", "Ga", "Ga", "Ga", "Ga", "Ga", "Ga", "Ga", "N", "N", "N", "N", "N", "N", "N", "Al", "Al", "Al", "Al", "Al", "Al", "Al", "Ni", "Ni", "Ni", "Ni", "Ni", "Ni", "Ni", "Ni", "Al", "Al", "Al", "Al", "Al", "Al", "Al", "Al", "Ni", "Ni", "Ni", "Ni", "Ni", "Ni", "Ni", "Ni", "Al", "Al", "Al", "Al", "Al", "Al", "Al", "Al", "Ni", "Ni", "Ni", "Ni", "Ni", "Ni", "Ni", "Ni"], "cartesian_positions_angstrom": [[-2.856, 5.219, -14.149], [-4.231, 7.648, -14.148], [-1.835, 9.013, -14.158], [-0.062, 0.378, -14.105], [-1.471, 2.8, -14.091], [-0.42, 6.612, -14.112], [2.364, 1.79, -14.057], [0.976, 4.211, -14.032], [-0.982, 4.722, -12.767], [-2.346, 7.125, -12.772], [-6.122, 8.128, -12.766], [0.427, 2.27, -12.752], [-3.688, 9.504, -12.674], [-4.733, 5.771, -12.709], [-3.325, 3.397, -12.584], [2.896, 3.674, -12.575], [-1.535, 2.793, -10.734], [0.036, 0.039, -10.723], [-3.147, 5.531, -10.72], [-4.782, 8.27, -10.667], [-1.598, 8.297, -10.684], [-0.025, 5.515, -10.63], [3.199, 3.695, -10.112], [-6.363, 9.203, -10.027], [-3.171, 3.681, -10.114], [-3.186, 9.223, -10.088], [0.01, 3.689, -10.013], [-4.766, 6.435, -10.075], [1.575, 2.745, -10.621], [-1.591, 6.458, -10.038], [1.602, 2.761, -7.459], [-0.004, 3.681, -8.075], [-6.376, 9.195, -8.084], [-3.194, 9.212, -8.113], [-3.184, 3.678, -8.121], [-4.779, 6.432, -8.109], [-1.603, 6.449, -8.091], [3.188, 3.685, -8.119], [-4.776, 8.275, -7.462], [0.002, 5.531, -7.461], [-1.6, 8.293, -7.462], [4.773, 2.763, -7.462], [-1.602, 2.756, -7.462], [-3.189, 5.512, -7.463], [-4.78, 8.28, -5.508], [-3.19, 5.518, -5.508], [-1.596, 8.287, -5.509], [-1.598, 2.759, -5.507], [0.001, 5.526, -5.507], [-0.004, -0.0, -5.508], [1.598, 2.761, -5.506], [-6.377, 9.202, -4.872], [-4.782, 6.44, -4.869], [-3.19, 9.205, -4.868], [-3.188, 3.681, -4.867], [-1.596, 6.444, -4.872], [3.188, 3.682, -4.866], [-0.001, 3.682, -4.873], [-6.377, 9.204, -2.917], [-4.783, 6.443, -2.917], [-3.188, 9.204, -2.917], [-3.188, 3.682, -2.917], [-1.594, 6.443, -2.917], [3.188, 3.682, -2.917], [0.0, 3.682, -2.917], [-4.783, 8.284, -2.277], [-3.188, 5.522, -2.277], [-1.594, 8.284, -2.277], [-1.594, 2.761, -2.277], [0.0, 5.522, -2.277], [0.0, 0.0, -2.277], [1.594, 2.761, -2.277], [-4.783, 8.284, -0.32], [-3.188, 5.522, -0.32], [-1.594, 8.284, -0.32], [-1.594, 2.761, -0.32], [0.0, 5.522, -0.32], [0.0, 0.0, -0.32], [1.594, 2.761, -0.32], [-6.377, 9.204, 0.32], [-4.783, 6.443, 0.32], [-3.188, 9.204, 0.32], [-3.188, 3.682, 0.32], [-1.594, 6.443, 0.32], [3.188, 3.682, 0.32], [0.0, 3.682, 0.32], [-6.377, 9.204, 2.277], [-4.783, 6.443, 2.277], [-3.188, 9.204, 2.277], [-3.188, 3.682, 2.277], [-1.594, 6.443, 2.277], [3.188, 3.682, 2.277], [0.0, 3.682, 2.277], [-4.783, 8.284, 2.917], [-3.188, 5.522, 2.917], [-1.594, 8.284, 2.917], [-1.594, 2.761, 2.917], [0.0, 5.522, 2.917], [0.0, 0.0, 2.917], [1.594, 2.761, 2.917], [-4.785, 8.29, 4.871], [-3.189, 5.526, 4.861], [-1.598, 8.289, 4.866], [-1.592, 2.758, 4.865], [0.002, 5.522, 4.861], [-0.001, 0.001, 4.868], [1.598, 2.758, 4.871], [-6.384, 9.201, 5.523], [-4.785, 6.448, 5.501], [-3.189, 9.21, 5.522], [-3.187, 3.685, 5.496], [-1.592, 6.444, 5.496], [3.192, 3.681, 5.522], [0.002, 3.679, 5.501], [-1.587, 6.441, 7.438], [-3.188, 3.692, 7.438], [0.006, 3.676, 7.445], [-4.787, 6.454, 7.445], [1.577, 0.913, 7.479], [3.196, 3.68, 7.478], [-3.188, 9.216, 7.478], [-3.191, 5.539, 8.071], [0.011, 5.515, 8.069], [-1.587, 8.274, 8.089], [-1.6, 2.776, 8.091], [1.598, 2.757, 8.096], [-4.786, 8.293, 8.096], [4.772, 2.757, 8.181], [-3.196, 5.575, 10.011], [0.039, 5.496, 10.008], [-1.554, 8.24, 10.03], [-1.614, 2.824, 10.032], [1.608, 2.758, 10.038], [-4.782, 8.302, 10.038], [4.76, 2.751, 10.177], [-3.233, 3.758, 10.682], [-1.552, 6.372, 10.682], [-4.804, 6.479, 10.679], [0.02, 3.652, 10.681], [3.137, 3.759, 10.744], [-3.151, 9.125, 10.743], [1.603, 0.93, 10.73], [-3.496, 4.14, 12.557], [-1.354, 5.948, 12.556], [2.83, 4.231, 12.586], [-2.902, 8.618, 12.585], [-4.97, 6.698, 12.574], [0.13, 3.4, 12.576], [1.604, 0.933, 12.623], [-0.754, 7.686, 14.003], [0.694, 5.171, 14.006], [-1.691, 3.787, 13.992], [-3.15, 6.296, 13.988], [-6.858, 7.368, 14.132], [-0.236, 1.431, 14.134], [2.019, 2.743, 14.145], [-4.598, 8.667, 14.138], [-4.014, 10.572, 15.559], [-1.23, 5.737, 15.487], [-3.611, 4.356, 15.489], [-2.622, 8.151, 15.531], [2.565, 4.707, 15.549], [0.155, 3.345, 15.596], [-4.996, 6.752, 15.58], [1.567, 0.908, 15.685], [-4.481, 8.645, 17.048], [2.064, 2.836, 17.06], [0.652, 5.259, 17.021], [-0.718, 7.613, 17.007], [-6.897, 7.252, 17.045], [-0.351, 1.441, 17.061], [-1.747, 3.872, 17.035], [-3.1, 6.234, 17.019], [-4.994, 6.757, 18.545], [-6.394, 9.179, 18.544], [0.16, 3.342, 18.541], [-1.234, 5.748, 18.549], [-2.611, 8.128, 18.547], [-4.01, 10.556, 18.542], [2.547, 4.729, 18.547], [-3.623, 4.374, 18.551], [-4.494, 8.653, 20.068], [2.066, 2.802, 20.023], [0.648, 5.244, 20.035], [-0.734, 7.639, 20.054], [-6.893, 7.262, 20.017], [-0.324, 1.417, 20.006], [-1.733, 3.867, 20.053], [-3.114, 6.265, 20.095]]}}, {"contact_face": "(100)", "contact_strains_percent": [1.1, -5.6], "area_angstrom2": 70.4, "formula": "Al43Ga64N72Ni36", "electron_barrier_eV": 0.38, "hole_barrier_eV": 2.77, "interface_energy_J_per_m2": 0.22, "rough_electron_barrier_at_the_opposite_face_eV": 1.08, "k_mesh": [4, 2, 1], "largest_force_eV_per_angstrom": 0.083, "relaxation_settled": true, "thickest_mixed_layer_angstrom": 0.0, "contact_atoms": 79, "contact_atoms_over_3.6_angstrom_from_the_semiconductors": 54, "structure_from_the_learned_potential": {"lattice_angstrom": [[-3.188, 5.523, 0.0], [-7.971, -8.284, 0.0], [-1.098, 0.193, 35.535]], "species": ["Al", "Al", "Al", "Al", "Al", "Al", "Al", "Al", "Al", "Ni", "Ni", "Ni", "Ni", "Ni", "Ni", "Ni", "Ni", "Ni", "Al", "Al", "Al", "Al", "Al", "Al", "Al", "Al", "N", "N", "N", "N", "N", "N", "N", "N", "Ga", "Ga", "Ga", "Ga", "Ga", "Ga", "Ga", "Ga", "N", "N", "N", "N", "N", "N", "N", "N", "Ga", "Ga", "Ga", "Ga", "Ga", "Ga", "Ga", "Ga", "N", "N", "N", "N", "N", "N", "N", "N", "Ga", "Ga", "Ga", "Ga", "Ga", "Ga", "Ga", "Ga", "N", "N", "N", "N", "N", "N", "N", "N", "Ga", "Ga", "Ga", "Ga", "Ga", "Ga", "Ga", "Ga", "N", "N", "N", "N", "N", "N", "N", "N", "Ga", "Ga", "Ga", "Ga", "Ga", "Ga", "Ga", "Ga", "N", "N", "N", "N", "N", "N", "N", "N", "Ga", "Ga", "Ga", "Ga", "Ga", "Ga", "Ga", "Ga", "N", "N", "N", "N", "N", "N", "N", "N", "Ga", "Ga", "Ga", "Ga", "Ga", "Ga", "Ga", "Ga", "N", "N", "N", "N", "N", "N", "N", "N", "Ga", "Ga", "Ga", "Ga", "Ga", "Ga", "Ga", "Ga", "N", "N", "N", "N", "N", "N", "N", "N", "Al", "Al", "Al", "Al", "Al", "Al", "Al", "Al", "Ni", "Ni", "Ni", "Ni", "Ni", "Ni", "Ni", "Ni", "Ni", "Al", "Al", "Al", "Al", "Al", "Al", "Al", "Al", "Al", "Ni", "Ni", "Ni", "Ni", "Ni", "Ni", "Ni", "Ni", "Ni", "Al", "Al", "Al", "Al", "Al", "Al", "Al", "Al", "Al", "Ni", "Ni", "Ni", "Ni", "Ni", "Ni", "Ni", "Ni", "Ni"], "cartesian_positions_angstrom": [[-5.874, 2.397, -14.129], [-1.294, -0.678, -14.081], [-6.416, -4.006, -14.016], [-4.982, -1.56, -14.072], [-7.85, -6.494, -14.003], [-7.272, -0.047, -14.035], [-3.548, 0.861, -14.022], [-2.128, 3.304, -13.923], [-8.673, -2.502, -13.904], [-5.965, -5.979, -12.697], [-10.629, -2.962, -12.69], [-4.51, -3.552, -12.719], [-4.08, 2.863, -12.705], [-5.423, 0.459, -12.658], [-3.138, -1.205, -12.635], [-6.734, -1.967, -12.519], [-1.715, 1.199, -12.508], [-8.194, -4.526, -12.478], [-7.906, -6.481, -10.753], [-6.335, -3.747, -10.741], [-1.528, -0.92, -10.731], [-4.79, -0.955, -10.684], [-6.347, 1.853, -10.667], [-3.223, 1.832, -10.622], [-7.974, -0.912, -10.607], [-9.588, -3.682, -10.594], [-1.579, 0.929, -10.148], [-3.163, -1.826, -10.11], [-7.964, -4.624, -10.152], [-6.38, -1.883, -10.131], [-4.789, 0.891, -10.065], [-4.758, -4.604, -10.048], [-3.186, 3.666, -10.025], [-9.552, -1.85, -10.024], [-3.178, -1.83, -8.1], [-4.777, -4.596, -8.072], [-4.792, 0.905, -8.072], [-1.587, 0.924, -8.105], [-3.2, 3.675, -8.055], [-9.57, -1.84, -8.056], [-6.377, -1.86, -8.092], [-7.966, -4.612, -8.101], [-3.18, 0.006, -7.477], [-4.774, -2.752, -7.474], [-9.56, -5.526, -7.477], [-4.794, 2.749, -7.459], [-7.97, -2.775, -7.474], [-6.382, -0.02, -7.465], [-6.378, -5.517, -7.464], [-0.01, -0.001, -7.459], [-7.968, -2.766, -5.5], [-6.377, -0.006, -5.497], [-4.786, 2.758, -5.495], [-6.377, -5.52, -5.495], [-4.779, -2.758, -5.502], [-3.185, 0.001, -5.504], [-9.562, -5.524, -5.502], [-0.004, 0.001, -5.493], [-9.563, -1.842, -4.88], [-4.781, -4.601, -4.879], [-3.189, -1.839, -4.877], [-7.972, -4.604, -4.876], [-6.377, -1.845, -4.877], [-4.782, 0.916, -4.879], [-3.188, 3.678, -4.88], [-1.597, 0.921, -4.876], [-9.565, -1.841, -2.917], [-4.783, -4.602, -2.917], [-3.188, -1.841, -2.917], [-7.971, -4.602, -2.917], [-6.377, -1.841, -2.917], [-4.783, 0.92, -2.917], [-3.188, 3.682, -2.917], [-1.594, 0.92, -2.917], [-7.971, -2.761, -2.277], [-6.377, 0.0, -2.277], [-4.783, 2.761, -2.277], [-6.377, -5.522, -2.277], [-4.783, -2.761, -2.277], [-3.188, 0.0, -2.277], [-9.565, -5.522, -2.277], [0.0, 0.0, -2.277], [-7.971, -2.761, -0.32], [-6.377, 0.0, -0.32], [-4.783, 2.761, -0.32], [-6.377, -5.522, -0.32], [-4.783, -2.761, -0.32], [-3.188, 0.0, -0.32], [-9.565, -5.522, -0.32], [0.0, 0.0, -0.32], [-9.565, -1.841, 0.32], [-4.783, -4.602, 0.32], [-3.188, -1.841, 0.32], [-7.971, -4.602, 0.32], [-6.377, -1.841, 0.32], [-4.783, 0.92, 0.32], [-3.188, 3.682, 0.32], [-1.594, 0.92, 0.32], [-9.565, -1.841, 2.277], [-4.783, -4.602, 2.277], [-3.188, -1.841, 2.277], [-7.971, -4.602, 2.277], [-6.377, -1.841, 2.277], [-4.783, 0.92, 2.277], [-3.188, 3.682, 2.277], [-1.594, 0.92, 2.277], [-7.971, -2.761, 2.917], [-6.377, 0.0, 2.917], [-4.783, 2.761, 2.917], [-6.377, -5.522, 2.917], [-4.783, -2.761, 2.917], [-3.188, 0.0, 2.917], [-9.565, -5.522, 2.917], [0.0, 0.0, 2.917], [-7.97, -2.756, 4.856], [-6.37, 0.004, 4.86], [-4.783, 2.761, 4.865], [-6.377, -5.519, 4.857], [-4.777, -2.759, 4.861], [-3.185, 0.001, 4.863], [-9.567, -5.519, 4.861], [-0.006, 0.005, 4.861], [-9.568, -1.839, 5.502], [-4.781, -4.603, 5.507], [-3.187, -1.838, 5.527], [-7.972, -4.597, 5.506], [-6.373, -1.838, 5.506], [-4.775, 0.919, 5.524], [-3.191, 3.685, 5.51], [-1.599, 0.926, 5.526], [-9.576, -1.839, 7.433], [-6.367, -1.831, 7.438], [-7.972, -4.585, 7.439], [-4.781, -4.61, 7.441], [-3.196, 3.688, 7.445], [-4.758, 0.914, 7.466], [-1.606, 0.931, 7.47], [-3.186, -1.84, 7.472], [-7.968, -2.736, 8.083], [-6.389, -5.526, 8.085], [-6.366, 0.01, 8.099], [-0.011, 0.004, 8.097], [-4.789, -2.776, 8.103], [-4.778, 2.755, 8.111], [-9.566, -5.496, 8.11], [-3.173, -0.012, 8.177], [-7.956, -2.686, 10.006], [-6.423, -5.55, 10.01], [-0.036, 0.009, 10.022], [-6.351, 0.026, 10.026], [-4.82, -2.818, 10.029], [-4.785, 2.742, 10.039], [-9.561, -5.431, 10.038], [-3.148, -0.027, 10.146], [-9.596, -1.875, 10.696], [-7.93, -4.507, 10.702], [-4.816, -4.688, 10.706], [-6.342, -1.796, 10.705], [-3.227, 3.699, 10.719], [-4.748, 0.918, 10.745], [-1.552, 1.017, 10.744], [-3.218, -1.939, 10.749], [-7.63, -4.101, 12.549], [-5.043, -5.138, 12.555], [-1.241, 1.468, 12.562], [-3.473, -2.414, 12.569], [-9.74, -2.206, 12.57], [-6.128, -1.506, 12.579], [-3.321, 3.602, 12.61], [-4.618, 1.0, 12.631], [-7.072, -5.881, 13.981], [-5.62, -3.348, 13.99], [-7.939, -1.846, 14.012], [-9.402, -4.352, 14.03], [-6.488, 0.661, 14.055], [-4.277, -0.877, 14.125], [-0.452, -0.058, 14.12], [-2.869, 1.581, 14.157], [-5.05, 3.015, 14.169], [-2.361, -0.463, 15.513], [-7.492, -3.851, 15.492], [-5.206, -5.375, 15.507], [-8.9, -6.303, 15.533], [-3.795, -2.915, 15.559], [-6.101, -1.387, 15.561], [-9.784, -2.314, 15.546], [-4.681, 1.062, 15.638], [-3.23, 3.531, 15.627], [-0.493, 0.009, 17.022], [-9.322, -4.295, 17.004], [-7.052, -5.831, 17.009], [-5.114, 3.076, 17.044], [-2.776, 1.53, 17.024], [-6.562, 0.592, 17.034], [-4.221, -0.935, 17.027], [-7.952, -1.858, 16.992], [-5.663, -3.404, 17.019], [-8.904, -6.29, 18.522], [-9.799, -2.309, 18.514], [-7.519, -3.853, 18.521], [-2.343, -0.455, 18.512], [-3.22, 3.535, 18.509], [-3.787, -2.926, 18.503], [-4.658, 1.072, 18.498], [-5.217, -5.393, 18.517], [-6.105, -1.403, 18.498], [-0.474, -0.005, 20.01], [-9.372, -4.299, 20.036], [-7.064, -5.851, 20.011], [-5.072, 3.066, 19.959], [-2.8, 1.544, 19.981], [-6.518, 0.6, 19.945], [-4.229, -0.922, 19.93], [-7.968, -1.86, 20.0], [-5.665, -3.394, 19.955]]}, "structure_relaxed_in_r2scan": {"lattice_angstrom": [[-3.188, 5.523, 0.0], [-7.971, -8.284, 0.0], [-1.107, 0.175, 35.631]], "species": ["Al", "Al", "Al", "Al", "Al", "Al", "Al", "Al", "Al", "Ni", "Ni", "Ni", "Ni", "Ni", "Ni", "Ni", "Ni", "Ni", "Al", "Al", "Al", "Al", "Al", "Al", "Al", "Al", "N", "N", "N", "N", "N", "N", "N", "N", "Ga", "Ga", "Ga", "Ga", "Ga", "Ga", "Ga", "Ga", "N", "N", "N", "N", "N", "N", "N", "N", "Ga", "Ga", "Ga", "Ga", "Ga", "Ga", "Ga", "Ga", "N", "N", "N", "N", "N", "N", "N", "N", "Ga", "Ga", "Ga", "Ga", "Ga", "Ga", "Ga", "Ga", "N", "N", "N", "N", "N", "N", "N", "N", "Ga", "Ga", "Ga", "Ga", "Ga", "Ga", "Ga", "Ga", "N", "N", "N", "N", "N", "N", "N", "N", "Ga", "Ga", "Ga", "Ga", "Ga", "Ga", "Ga", "Ga", "N", "N", "N", "N", "N", "N", "N", "N", "Ga", "Ga", "Ga", "Ga", "Ga", "Ga", "Ga", "Ga", "N", "N", "N", "N", "N", "N", "N", "N", "Ga", "Ga", "Ga", "Ga", "Ga", "Ga", "Ga", "Ga", "N", "N", "N", "N", "N", "N", "N", "N", "Ga", "Ga", "Ga", "Ga", "Ga", "Ga", "Ga", "Ga", "N", "N", "N", "N", "N", "N", "N", "N", "Al", "Al", "Al", "Al", "Al", "Al", "Al", "Al", "Ni", "Ni", "Ni", "Ni", "Ni", "Ni", "Ni", "Ni", "Ni", "Al", "Al", "Al", "Al", "Al", "Al", "Al", "Al", "Al", "Ni", "Ni", "Ni", "Ni", "Ni", "Ni", "Ni", "Ni", "Ni", "Al", "Al", "Al", "Al", "Al", "Al", "Al", "Al", "Al", "Ni", "Ni", "Ni", "Ni", "Ni", "Ni", "Ni", "Ni", "Ni"], "cartesian_positions_angstrom": [[-5.857, 2.421, -14.169], [-1.271, -0.649, -14.16], [-6.416, -4.006, -14.085], [-4.98, -1.552, -14.125], [-7.848, -6.479, -14.096], [-7.264, -0.037, -14.093], [-3.528, 0.892, -14.117], [-2.111, 3.33, -14.06], [-8.668, -2.494, -14.037], [-5.97, -5.99, -12.77], [-10.595, -2.947, -12.774], [-4.51, -3.533, -12.783], [-4.031, 2.888, -12.778], [-5.396, 0.458, -12.732], [-3.107, -1.13, -12.734], [-6.784, -2.0, -12.628], [-1.697, 1.255, -12.595], [-8.225, -4.521, -12.586], [-7.91, -6.47, -10.75], [-6.336, -3.726, -10.741], [-1.551, -0.932, -10.739], [-4.779, -0.945, -10.711], [-6.362, 1.84, -10.696], [-3.226, 1.843, -10.666], [-7.983, -0.917, -10.65], [-9.594, -3.678, -10.64], [-1.582, 0.923, -10.132], [-3.171, -1.842, -10.087], [-7.961, -4.616, -10.12], [-6.372, -1.867, -10.103], [-4.786, 0.899, -10.057], [-4.766, -4.61, -10.045], [-3.189, 3.672, -10.028], [-9.556, -1.851, -10.023], [-3.183, -1.835, -8.114], [-4.781, -4.598, -8.092], [-4.792, 0.911, -8.095], [-1.591, 0.925, -8.128], [-3.2, 3.679, -8.08], [-9.571, -1.839, -8.077], [-6.379, -1.852, -8.113], [-7.969, -4.606, -8.12], [-3.181, 0.005, -7.47], [-4.78, -2.754, -7.462], [-9.561, -5.524, -7.47], [-4.792, 2.754, -7.452], [-7.97, -2.77, -7.464], [-6.382, -0.014, -7.457], [-6.381, -5.516, -7.455], [-0.012, 0.003, -7.454], [-7.971, -2.766, -5.508], [-6.38, -0.006, -5.506], [-4.789, 2.758, -5.504], [-6.38, -5.52, -5.504], [-4.783, -2.759, -5.509], [-3.187, 0.0, -5.513], [-9.565, -5.526, -5.512], [-0.007, 0.0, -5.504], [-9.566, -1.842, -4.87], [-4.784, -4.602, -4.869], [-3.191, -1.839, -4.867], [-7.975, -4.604, -4.866], [-6.38, -1.845, -4.867], [-4.784, 0.916, -4.869], [-3.19, 3.679, -4.871], [-1.598, 0.921, -4.866], [-9.565, -1.841, -2.917], [-4.783, -4.602, -2.917], [-3.188, -1.841, -2.917], [-7.971, -4.602, -2.917], [-6.377, -1.841, -2.917], [-4.783, 0.92, -2.917], [-3.188, 3.682, -2.917], [-1.594, 0.92, -2.917], [-7.971, -2.761, -2.277], [-6.377, 0.0, -2.277], [-4.783, 2.761, -2.277], [-6.377, -5.522, -2.277], [-4.783, -2.761, -2.277], [-3.188, 0.0, -2.277], [-9.565, -5.522, -2.277], [0.0, 0.0, -2.277], [-7.971, -2.761, -0.32], [-6.377, 0.0, -0.32], [-4.783, 2.761, -0.32], [-6.377, -5.522, -0.32], [-4.783, -2.761, -0.32], [-3.188, 0.0, -0.32], [-9.565, -5.522, -0.32], [0.0, 0.0, -0.32], [-9.565, -1.841, 0.32], [-4.783, -4.602, 0.32], [-3.188, -1.841, 0.32], [-7.971, -4.602, 0.32], [-6.377, -1.841, 0.32], [-4.783, 0.92, 0.32], [-3.188, 3.682, 0.32], [-1.594, 0.92, 0.32], [-9.565, -1.841, 2.277], [-4.783, -4.602, 2.277], [-3.188, -1.841, 2.277], [-7.971, -4.602, 2.277], [-6.377, -1.841, 2.277], [-4.783, 0.92, 2.277], [-3.188, 3.682, 2.277], [-1.594, 0.92, 2.277], [-7.971, -2.761, 2.917], [-6.377, 0.0, 2.917], [-4.783, 2.761, 2.917], [-6.377, -5.522, 2.917], [-4.783, -2.761, 2.917], [-3.188, 0.0, 2.917], [-9.565, -5.522, 2.917], [0.0, 0.0, 2.917], [-7.972, -2.757, 4.863], [-6.372, 0.003, 4.867], [-4.785, 2.76, 4.872], [-6.38, -5.52, 4.863], [-4.78, -2.76, 4.867], [-3.187, -0.001, 4.868], [-9.569, -5.52, 4.867], [-0.008, 0.003, 4.867], [-9.571, -1.84, 5.499], [-4.783, -4.604, 5.504], [-3.189, -1.839, 5.524], [-7.974, -4.597, 5.504], [-6.374, -1.838, 5.503], [-4.775, 0.918, 5.521], [-3.192, 3.684, 5.508], [-1.601, 0.926, 5.524], [-9.576, -1.839, 7.441], [-6.366, -1.83, 7.447], [-7.971, -4.584, 7.448], [-4.783, -4.61, 7.449], [-3.195, 3.689, 7.454], [-4.758, 0.914, 7.474], [-1.605, 0.933, 7.479], [-3.188, -1.841, 7.48], [-7.967, -2.734, 8.076], [-6.39, -5.527, 8.08], [-6.365, 0.012, 8.089], [-0.011, 0.004, 8.092], [-4.789, -2.777, 8.099], [-4.779, 2.757, 8.102], [-9.563, -5.494, 8.108], [-3.171, -0.01, 8.173], [-7.956, -2.685, 10.016], [-6.426, -5.553, 10.023], [-0.039, 0.008, 10.034], [-6.355, 0.027, 10.031], [-4.824, -2.818, 10.043], [-4.789, 2.745, 10.043], [-9.56, -5.43, 10.052], [-3.152, -0.023, 10.162], [-9.6, -1.883, 10.682], [-7.928, -4.502, 10.694], [-4.819, -4.694, 10.693], [-6.34, -1.789, 10.689], [-3.232, 3.696, 10.706], [-4.75, 0.925, 10.729], [-1.554, 1.019, 10.745], [-3.22, -1.935, 10.741], [-7.634, -4.101, 12.565], [-5.045, -5.128, 12.567], [-1.235, 1.466, 12.587], [-3.477, -2.403, 12.585], [-9.738, -2.203, 12.573], [-6.14, -1.499, 12.578], [-3.307, 3.593, 12.604], [-4.645, 1.018, 12.623], [-7.098, -5.902, 13.971], [-5.582, -3.318, 13.973], [-7.939, -1.858, 14.011], [-9.416, -4.384, 14.034], [-6.475, 0.67, 14.052], [-4.262, -0.833, 14.115], [-0.462, -0.102, 14.113], [-2.89, 1.576, 14.167], [-5.03, 3.011, 14.167], [-2.363, -0.468, 15.533], [-7.484, -3.858, 15.468], [-5.206, -5.37, 15.476], [-8.904, -6.319, 15.529], [-3.789, -2.906, 15.548], [-6.097, -1.385, 15.543], [-9.783, -2.321, 15.53], [-4.689, 1.058, 15.651], [-3.229, 3.528, 15.642], [-0.491, 0.017, 17.016], [-9.312, -4.295, 17.009], [-7.042, -5.827, 16.982], [-5.122, 3.067, 17.044], [-2.782, 1.528, 17.033], [-6.572, 0.586, 17.03], [-4.229, -0.948, 17.031], [-7.946, -1.858, 16.983], [-5.656, -3.406, 16.999], [-8.887, -6.29, 18.514], [-9.795, -2.302, 18.505], [-7.495, -3.852, 18.512], [-2.348, -0.464, 18.521], [-3.229, 3.539, 18.509], [-3.795, -2.933, 18.52], [-4.673, 1.061, 18.508], [-5.217, -5.388, 18.522], [-6.101, -1.408, 18.501], [-0.47, 0.003, 20.028], [-9.355, -4.301, 20.004], [-7.058, -5.846, 20.047], [-5.081, 3.06, 19.993], [-2.795, 1.544, 19.958], [-6.53, 0.588, 19.992], [-4.235, -0.926, 19.966], [-7.959, -1.865, 20.003], [-5.665, -3.397, 20.013]]}}], "notes_on_the_results": {"notes": ["in cells 1 and 2 the two interfaces together hold much more N than the semiconductor's formula gives, as the search could add and remove atoms; a real contact with less N to draw on could have another barrier", "the search could add or remove atoms at the chemical potentials given, as if from a reservoir, and the interface energy includes what that gained; had the two crystals been their only source, with pure elements left over, the same cells would give 1.35 J/m², or less if those elements reacted in turn"]}, "run_times": ["structure search with the learned potential PET-MAD, 5 runs (110 to 215 atoms): 491 to 927 s each on 16 vCPUs (AMD EPYC).", "r²SCAN relaxation in our DFT code, 2 runs (189 to 215 atoms): 405 to 508 s each on 16 vCPUs (AMD EPYC).", "r²SCAN single point in our DFT code (189 atoms): 1,705 s on 16 vCPUs (AMD EPYC).", "r²SCAN single point in our DFT code (215 atoms): 206 s on 16 vCPUs (AMD EPYC)."]}